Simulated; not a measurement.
{"material": "amorphous SiO₂/largely crystalline HfO₂ with an oxide layer of 75% Mg and 25% Ga", "family": "dipole layers between amorphous silica and largely crystalline hafnia", "design": {"dopant": "Ga", "codopant": "Mg", "share": 75}, "added_cations_1e14_per_cm2": {"Ga": 1.81, "Mg": 5.44}, "method": "Learned potentials made this structure. NEP89 quenched the two films, and PET-MAD relaxed them, and then, with every mass set to 25 u, melted the middle of the stack at 5000 K, held it at 3200 K for 4.5 ps, cooled it to 1400 K in 9 ps and then to 100 K, and relaxed it. r²SCAN at 500 eV (PAW, Γ point, dipole correction) then relaxed it for up to 12 steps, towards 0.12 eV/Å. Atoms tagged 0 stayed where the potentials put them, and those tagged 2 moved as one body. The undoped stacks' and crystalline oxides' values were calculated beforehand in the DFT code, with the same PAW files. A threshold shift is the vacuum step of a blank, which is the same stack with a layer of HfO₂, less this stack's.", "check_against_measurements": "This method missed its check: for six elements, differences between mean shifts were 0.32 V off, where 0.25 was allowed and predicting no change gives 0.44. That supports a large change's direction, and not its size. The other quantities are unchecked. No measured shift was compared for Ga.", "limits": "There is no silicon channel, gate metal or fixed charge, and the layer was put at the interface by hand. The potentials have no explicit long-range electrostatics. PET-MAD's energies favour large dipoles more than r²SCAN's do, so it probably exaggerates differences between layers. The slab's free faces can set its gap. The melt's height is fixed by an assumed volume for each oxide, which the added thickness mostly repeats.", "note": "This is one small glass. Its step scatters from glass to glass by 0.6 to 1.2 V, depending on the layer, so only the mean of many is a prediction. A state's shares are as the DFT code divides it among the atoms, and another division would give other shares.", "zero_of_the_shifts": "The blank only adds HfO₂ to HfO₂, which should shift nothing, yet its vacuum step lies 0.26 ± 0.05 V from that of the stack with no layer, for an unknown cause. So the zero of these shifts is unsure by about that much, and those from the blank were mostly more negative than the measured ones. This layer's mean shift is negative from the blank and positive from the stack with no layer, so the calculation doesn't show which way it moves a threshold.", "threshold_shift_of_all_cells_V": {"mean": -0.257, "standard_error": 0.077, "cells": 128, "mean_from_the_stack_with_no_layer": 0.007}, "r2SCAN": {"vacuum_step_hafnia_less_silica_eV": -0.618, "slab_gap_eV": 4.339, "highest_filled_state_shares": {"Si": 0.0, "O": 0.95, "Hf": 0.04, "Mg": 0.0, "Ga": 0.0}, "lowest_empty_state_shares": {"Si": 0.13, "O": 0.61, "Hf": 0.09, "Mg": 0.08, "Ga": 0.09}, "threshold_shift_V": -1.165, "largest_force_left_eV_per_angstrom": 0.072, "dopants": {"Ga": {"effective_coordination_number": 4.27, "oxygen_bond_angstrom": 1.9, "share_of_its_oxygens_on_Si": 0.62, "share_of_its_oxygens_on_Hf": 0.38}, "Mg": {"effective_coordination_number": 4.33, "oxygen_bond_angstrom": 2.018, "share_of_its_oxygens_on_Si": 0.46, "share_of_its_oxygens_on_Hf": 0.71}}, "Si_O_Si_bridges": 42, "oxygens_on_one_Si": 12, "O_O_bonds": 0}, "structure_from_the_learned_potentials": {"cell_angstrom": [10.5, 10.5, 28.0], "elements": "Si Si Si O O Si O Si O O O O O Si O Si O Si O O O Si O O Si O O O O O Si Si Si O Si Si O Si O O O O Si O Si O O O O O Si Si O O O Si Si O O O Si O O Si O O O O O O O O O O Hf O Hf Hf Hf O O Hf O O O O O O Hf Hf O Hf Hf O O Hf Hf O O Hf Hf Hf O O O Hf O Hf O Hf Hf O O O O O Hf O O Hf O O O O O O O O O O Hf O O O O O Hf O O Hf O O O Hf O O Mg Ga O O Mg O O Mg Ga Mg Mg O O O Mg", "tags": "01111111100001010101110111110010001100111110011111000000000100001001011121112222112112211221212212122121211122121112112211112121121122212122222111111111111111111", "positions_angstrom": [[6.223, 4.49, 6.438], [5.627, 4.412, 9.393], [8.011, 2.791, 10.105], [0.956, 7.65, 15.578], [0.472, 7.659, 10.778], [2.567, 5.369, 10.022], [1.198, 4.598, 9.45], [2.999, 6.639, 12.868], [2.437, 5.608, 11.664], [4.187, 0.811, 5.788], [7.568, 8.087, 5.889], [6.368, 3.982, 7.966], [7.666, 4.291, 5.69], [6.008, 7.451, 12.549], [9.73, 7.758, 7.37], [8.092, 0.751, 12.137], [4.166, 2.169, 7.982], [2.436, 6.956, 15.614], [9.373, 4.705, 7.625], [1.821, 0.884, 11.645], [0.283, 2.601, 13.494], [3.18, 0.035, 11.341], [4.89, 8.663, 6.243], [9.508, 0.21, 12.733], [9.49, 7.285, 11.267], [6.193, 5.828, 9.833], [8.478, 7.105, 9.992], [7.408, 0.109, 10.784], [3.679, 10.112, 8.081], [10.27, 10.38, 7.098], [7.534, 0.215, 9.155], [9.988, 9.17, 8.112], [6.169, 7.696, 6.698], [6.127, 0.39, 8.263], [6.871, 7.275, 9.776], [8.42, 5.778, 13.314], [9.416, 6.224, 5.341], [9.2, 7.764, 5.836], [9.381, 3.721, 9.934], [4.547, 6.799, 12.479], [4.446, 10.448, 15.252], [2.321, 8.064, 13.135], [1.715, 8.193, 9.878], [8.571, 9.499, 8.789], [10.389, 3.931, 8.637], [6.289, 8.088, 11.065], [8.216, 1.69, 8.945], [6.494, 3.331, 10.303], [2.521, 6.86, 9.352], [8.899, 8.176, 12.417], [9.216, 4.729, 5.994], [3.746, 9.859, 6.461], [6.428, 7.874, 8.322], [5.076, 3.48, 5.833], [2.205, 9.547, 5.92], [0.645, 10.102, 5.765], [0.906, 2.618, 6.095], [0.977, 9.071, 8.732], [0.717, 1.18, 5.293], [3.982, 4.56, 9.611], [3.995, 2.358, 6.362], [5.842, 6.102, 6.4], [2.51, 2.918, 5.969], [4.596, 0.791, 8.744], [4.218, 0.833, 10.306], [0.59, 2.769, 7.715], [10.373, 3.712, 5.418], [2.775, 9.138, 10.597], [10.183, 8.895, 5.07], [9.565, 5.81, 12.05], [8.469, 2.272, 11.589], [6.152, 8.38, 13.897], [9.739, 4.574, 21.108], [0.565, 4.868, 15.605], [7.627, 4.552, 17.684], [8.051, 0.53, 19.18], [0.99, 0.439, 21.401], [6.238, 8.348, 22.498], [2.734, 3.101, 22.5], [6.238, 9.822, 21.109], [0.923, 3.12, 19.201], [9.883, 1.8, 18.736], [6.238, 1.849, 20.916], [0.973, 0.607, 19.355], [5.842, 3.516, 17.931], [4.486, 1.805, 22.873], [0.988, 1.81, 22.874], [4.523, 0.987, 19.117], [6.398, 1.774, 18.663], [9.738, 3.103, 22.501], [2.74, 9.824, 21.115], [9.625, 7.132, 18.817], [6.235, 3.1, 22.5], [1.208, 10.227, 14.547], [0.988, 7.058, 22.874], [9.741, 8.352, 22.502], [9.878, 3.395, 15.164], [2.739, 1.852, 20.915], [6.68, 0.757, 16.875], [4.488, 0.438, 21.4], [4.486, 5.686, 21.394], [8.094, 9.717, 17.434], [6.241, 7.098, 20.911], [6.282, 8.679, 16.952], [7.984, 1.805, 22.872], [0.96, 9.559, 16.772], [8.189, 3.0, 18.829], [2.601, 1.72, 18.746], [7.989, 7.055, 22.867], [0.988, 5.691, 21.398], [6.118, 7.387, 18.702], [0.984, 4.252, 22.927], [7.906, 8.391, 19.003], [9.632, 5.514, 17.604], [2.688, 6.091, 17.043], [4.487, 4.246, 22.922], [6.356, 10.339, 14.837], [1.067, 5.905, 19.246], [9.744, 1.854, 20.917], [2.739, 8.35, 22.5], [9.465, 8.145, 17.059], [6.986, 0.844, 13.288], [7.858, 5.936, 19.291], [1.159, 8.371, 18.408], [7.986, 4.247, 22.923], [0.038, 2.729, 16.965], [9.741, 9.824, 21.114], [6.246, 6.073, 17.075], [8.554, 6.649, 14.679], [6.237, 4.572, 21.108], [2.766, 7.257, 18.877], [9.911, 0.235, 17.252], [4.49, 7.053, 22.867], [2.737, 7.101, 20.914], [9.749, 7.104, 20.914], [8.13, 3.732, 16.018], [7.987, 5.686, 21.396], [4.331, 8.482, 18.689], [2.735, 4.574, 21.112], [7.988, 0.436, 21.401], [4.49, 9.495, 22.925], [7.987, 9.496, 22.926], [0.99, 9.5, 22.93], [1.116, 4.418, 17.676], [3.273, 8.343, 15.843], [2.918, 5.975, 14.397], [4.409, 4.773, 17.61], [3.092, 9.525, 14.187], [6.949, 6.115, 12.742], [8.724, 4.225, 13.594], [4.299, 9.713, 17.095], [2.494, 0.227, 17.306], [8.183, 9.564, 15.306], [9.974, 6.511, 15.928], [0.763, 0.889, 13.11], [9.894, 3.723, 12.078], [6.884, 7.385, 15.549], [4.462, 5.944, 19.228], [2.93, 3.438, 17.663], [3.95, 10.254, 12.712], [9.521, 9.098, 13.943]]}, "structure_after_r2SCAN": {"cell_angstrom": [10.5, 10.5, 28.0], "elements": "Si Si Si O O Si O Si O O O O O Si O Si O Si O O O Si O O Si O O O O O Si Si Si O Si Si O Si O O O O Si O Si O O O O O Si Si O O O Si Si O O O Si O O Si O O O O O O O O O O Hf O Hf Hf Hf O O Hf O O O O O O Hf Hf O Hf Hf O O Hf Hf O O Hf Hf Hf O O O Hf O Hf O Hf Hf O O O O O Hf O O Hf O O O O O O O O O O Hf O O O O O Hf O O Hf O O O Hf O O Mg Ga O O Mg O O Mg Ga Mg Mg O O O Mg", "tags": "01111111100001010101110111110010001100111110011111000000000100001001011121112222112112211221212212122121211122121112112211112121121122212122222111111111111111111", "positions_angstrom": [[6.223, 4.49, 6.438], [5.626, 4.367, 9.385], [8.012, 2.736, 10.101], [0.929, 7.253, 15.426], [0.497, 7.525, 10.678], [2.577, 5.303, 9.928], [1.191, 4.577, 9.391], [3.022, 6.389, 12.746], [2.379, 5.433, 11.551], [4.187, 0.811, 5.788], [7.568, 8.087, 5.889], [6.368, 3.982, 7.966], [7.666, 4.291, 5.69], [5.978, 7.209, 12.429], [9.73, 7.758, 7.37], [8.034, 0.656, 12.115], [4.166, 2.169, 7.982], [2.411, 6.573, 15.47], [9.373, 4.705, 7.625], [1.746, 0.658, 11.505], [0.317, 2.347, 13.339], [3.173, -0.092, 11.278], [4.89, 8.663, 6.243], [9.422, 0.059, 12.708], [9.516, 7.148, 11.17], [6.164, 5.795, 9.784], [8.49, 7.004, 9.9], [7.34, 0.052, 10.753], [3.679, 10.112, 8.081], [10.27, 10.38, 7.098], [7.519, 0.195, 9.144], [9.988, 9.17, 8.112], [6.169, 7.696, 6.698], [6.127, 0.39, 8.263], [6.883, 7.216, 9.737], [8.425, 5.563, 13.154], [9.416, 6.224, 5.341], [9.2, 7.764, 5.836], [9.39, 3.656, 9.921], [4.557, 6.479, 12.284], [4.368, 10.097, 15.204], [2.388, 7.825, 13.021], [1.738, 8.114, 9.808], [8.571, 9.499, 8.789], [10.389, 3.931, 8.637], [6.293, 7.998, 11.034], [8.216, 1.658, 8.924], [6.5, 3.294, 10.294], [2.54, 6.787, 9.249], [8.917, 8.032, 12.312], [9.216, 4.729, 5.994], [3.746, 9.859, 6.461], [6.428, 7.874, 8.322], [5.076, 3.48, 5.833], [2.205, 9.547, 5.92], [0.645, 10.102, 5.765], [0.906, 2.618, 6.095], [0.977, 9.071, 8.732], [0.717, 1.18, 5.293], [3.982, 4.491, 9.543], [3.995, 2.358, 6.362], [5.842, 6.102, 6.4], [2.51, 2.918, 5.969], [4.596, 0.791, 8.744], [4.202, 0.79, 10.302], [0.59, 2.769, 7.715], [10.373, 3.712, 5.418], [2.856, 8.998, 10.515], [10.183, 8.895, 5.07], [9.598, 5.664, 11.928], [8.47, 2.156, 11.553], [6.03, 8.095, 13.793], [9.638, 4.028, 20.9], [0.511, 4.469, 15.442], [7.528, 4.082, 17.443], [7.937, 0.047, 19.002], [0.889, -0.106, 21.193], [6.138, 7.802, 22.29], [2.634, 2.555, 22.292], [6.138, 9.276, 20.9], [0.828, 2.623, 18.999], [9.783, 1.335, 18.536], [6.138, 1.303, 20.707], [0.866, 0.1, 19.139], [5.747, 3.055, 17.725], [4.386, 1.259, 22.665], [0.888, 1.264, 22.665], [4.428, 0.481, 18.888], [6.299, 1.33, 18.488], [9.638, 2.557, 22.292], [2.639, 9.278, 20.906], [9.525, 6.644, 18.626], [6.135, 2.554, 22.291], [1.105, 9.879, 14.405], [0.888, 6.512, 22.665], [9.641, 7.806, 22.294], [9.806, 3.022, 14.986], [2.638, 1.306, 20.706], [6.604, 0.347, 16.713], [4.388, -0.108, 21.191], [4.386, 5.14, 21.185], [7.994, 9.263, 17.299], [6.141, 6.552, 20.703], [6.182, 8.258, 16.865], [7.884, 1.259, 22.663], [0.856, 9.102, 16.662], [8.093, 2.525, 18.596], [2.501, 1.239, 18.55], [7.889, 6.509, 22.658], [0.887, 5.145, 21.189], [6.035, 6.886, 18.53], [0.884, 3.706, 22.718], [7.832, 7.888, 18.842], [9.523, 5.07, 17.38], [2.633, 5.635, 16.848], [4.386, 3.7, 22.713], [6.261, 10.073, 14.721], [0.977, 5.388, 19.036], [9.644, 1.308, 20.708], [2.639, 7.804, 22.292], [9.403, 7.734, 16.896], [6.933, 0.716, 13.268], [7.757, 5.42, 19.087], [1.077, 7.874, 18.257], [7.886, 3.701, 22.714], [-0.063, 2.288, 16.757], [9.64, 9.278, 20.905], [6.193, 5.641, 16.858], [8.504, 6.397, 14.533], [6.137, 4.026, 20.9], [2.693, 6.757, 18.692], [9.8, -0.199, 17.06], [4.389, 6.507, 22.658], [2.637, 6.555, 20.705], [9.648, 6.558, 20.706], [8.015, 3.268, 15.77], [7.887, 5.14, 21.187], [4.242, 7.98, 18.564], [2.635, 4.028, 20.903], [7.888, -0.11, 21.192], [4.39, 8.949, 22.717], [7.886, 8.95, 22.717], [0.89, 8.954, 22.722], [1.04, 3.944, 17.482], [3.246, 7.94, 15.74], [2.904, 5.649, 14.219], [4.313, 4.289, 17.377], [3.05, 9.249, 14.108], [6.97, 5.9, 12.549], [8.77, 4.024, 13.436], [4.232, 9.28, 17.014], [2.397, -0.231, 17.131], [8.026, 9.18, 15.173], [9.934, 6.123, 15.746], [0.733, 0.611, 13.0], [10.023, 3.57, 11.984], [6.812, 7.066, 15.395], [4.372, 5.423, 19.017], [2.836, 2.958, 17.463], [3.882, 10.135, 12.681], [9.456, 8.91, 13.872]]}, "run_times": ["melt and quench of 2 cells with the learned potential PET-MAD, 64 runs (161 atoms): 2,047 to 5,762 s each on 4 vCPUs (AMD EPYC, Intel Xeon).", "r²SCAN relaxation, 128 runs (161 atoms): 95 to 1,109 s each on 16 vCPUs (AMD EPYC, Intel Xeon).", "HSE06 single point, 4 runs (161 atoms): 437 to 727 s each on 16 vCPUs (AMD EPYC, Intel Xeon)."]}